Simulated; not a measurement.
{"material": "Au(001) on Pb-ended PbTiO₃(100) (tetragonal perovskite structure)", "family": "metal films on oxides and halides", "design": {"metal": "Au(001)", "substrate": "PbTiO3(100):Pb"}, "interface": "Au(001) on Pb-ended PbTiO₃(100) (tetragonal perovskite structure)", "metal_structure": "fcc", "model": "A clean film on a clean face, at 0 K. It is strained to a common cell with at least six of its atoms to a layer, and never to a smaller one or a multiple of that, even where the two lattices match, so it usually meets the face at many different sites. The work of adhesion is the work to part them, or twice the metal's surface energy if that is less. The contact angle follows from it by the Young–Dupré equation.", "method": "r²SCAN+rVV10 with PAW at 450 eV, in the DFT code. The learned potential PET-MAD searched for the face's reconstruction and the film's placing, and DFT relaxed the lowest that it found, with the ceramic's lower half held and the film's outer layers rigid. There is no dipole correction. Each material's crystal and surface energy, and an insulator's band edges, were calculated once beforehand, and aren't among this design's timed runs.", "check_against_measurements": {"summary": "The work of adhesion was compared with published wetting, mostly read at second hand (Harding 1970, Ogino 1973, Li 1992, Gladkikh 2015, and others). Nearly all is of liquid drops, whose works were divided by 0.78, the median ratio of the liquids' measured tensions to the calculated surface energies. On 46 pairs, changes were 0.73 J/m² off, against 0.84 for predicting none, but changes of substrate alone were no better than predicting none, and Fe, Co and Ni on silica came out about 1 J/m² too low. So the least change is supported only for a change of metal. A single contact angle, fitted to all pairs, does better, at 0.60. Pairs that reacted in the laboratory were left out, though some are allowed here, such as Ti on MgO. The angle was not scored, and the height and the barrier are unchecked. Three pairs that were found later, on Y₂O₃ and BaTiO₃, were missed by 0.4 to 0.6 J/m², and leave those figures nearly as they are. Only 16 of the listed crystals were compared, so the rest are unchecked, as are films of Sb, Bi and compounds.", "properties": {"work of adhesion": {"bar": "missed, with an error in a change of 0.73 J/m² where at most 0.45 was allowed, and 73% of signs right where 80% were needed", "least_change_taken_as_resolved": "0.8 J/m²"}}, "failed": {"a work of adhesion's change between two substrates": "an error in a change of 0.68 J/m², against a bar of 0.45 and 0.60 for predicting no change"}}, "warnings": ["This face's ending names its highest atoms, or an ionic crystal's highest cation, which needn't make up its whole outer plane.", "There is no Hubbard U, and no spin unless the metal is a magnet, so electrons that pass to the oxide's cations are poorly described.", "There is no spin–orbit coupling, which weakens the bonds of metallic bismuth, and lowers the conduction edge of a compound of lead or bismuth."], "work_of_adhesion_J_per_m2": 0.75, "work_to_part_J_per_m2": 0.75, "work_to_part_before_sides_relax_J_per_m2": 0.79, "work_to_part_by_PET_MAD_J_per_m2": 0.33, "contact_angle_degrees": 117, "metal_surface_energy_J_per_m2": 1.39, "ceramic_surface_energy_mean_of_both_faces_J_per_m2": 1.07, "first_layer_above_highest_ceramic_atom_angstrom": 2.65, "first_layer_to_nearest_ceramic_atom": {"Au–Ti": {"least_angstrom": 4.41, "mean_angstrom": 4.87}, "Au–O": {"least_angstrom": 2.5, "mean_angstrom": 3.14}, "Au–Pb": {"least_angstrom": 2.86, "mean_angstrom": 3.17}}, "in_the_top_angstrom_of_a_cell_of_the_bare_face": "1 Pb and 1 O", "area_angstrom2": 98.0, "film_principal_strains": [0.0022, -0.0308], "angle_as_laid_between_film_shortest_in_plane_bond_and_face_shortest_repeat_degrees": 0.0, "k_mesh": [3, 2, 1], "electron_barrier_with_HSE06_edges_eV": 1.97, "ceramic_HSE06_gap_on_its_mesh_eV": 2.93, "barrier_range_over_the_middle_atoms_eV": 0.17, "barrier_definition": "The bulk's HSE06 conduction edge, lined up on the electrostatic potential at the slab's middle atoms, less the slab's r²SCAN+rVV10 Fermi level. The range is the span of those atoms' line-ups. That span is between single sites of a thin, relaxed slab, and isn't the mean's error. In 173 test designs the innermost atoms alone moved the mean by at most about 0.25 eV.", "bulk_HSE06_and_r2SCAN_edges_seconds_on_16_CPUs": 9, "crystals": ["PbTiO₃ is indexed in P4mm, with a = 3.874 Å, c = 4.215 Å, as DFT relaxed it. It started from the Crystallography Open Database's entry 2107521, which PET-MAD relaxed first."], "structure_relaxed_by_PET_MAD": {"cell_angstrom": [[0.0, 8.43, 0.0], [-11.623, 0.0, 0.0], [0.0, 0.0, 30.06]], "elements": ["Ti", "Ti", "Ti", "Ti", "Ti", "Ti", "O", "O", "O", "O", "O", "O", "O", "O", "O", "O", "O", "O", "Pb", "Pb", "Pb", "Pb", "Pb", "Pb", "O", "O", "O", "O", "O", "O", "Ti", "Ti", "Ti", "Ti", "Ti", "Ti", "O", "O", "O", "O", "O", "O", "O", "O", "O", "O", "O", "O", "Pb", "Pb", "Pb", "Pb", "Pb", "Pb", "O", "O", "O", "O", "O", "O", "Ti", "Ti", "Ti", "Ti", "Ti", "Ti", "O", "O", "O", "O", "O", "O", "O", "O", "O", "O", "O", "O", "Pb", "Pb", "Pb", "Pb", "Pb", "Pb", "O", "O", "O", "O", "O", "O", "Au", "Au", "Au", "Au", "Au", "Au", "Au", "Au", "Au", "Au", "Au", "Au", "Au", "Au", "Au", "Au", "Au", "Au", "Au", "Au", "Au", "Au", "Au", "Au", "Au", "Au", "Au", "Au", "Au", "Au", "Au", "Au", "Au", "Au", "Au", "Au", "Au", "Au", "Au", "Au", "Au", "Au", "Au", "Au", "Au", "Au", "Au", "Au"], "positions_angstrom": [[-5.812, 1.942, 5.698], [-5.812, 6.157, 5.698], [-1.937, 1.942, 5.698], [-1.937, 6.157, 5.698], [-9.686, 1.942, 5.698], [-9.686, 6.157, 5.698], [-5.812, 3.693, 5.649], [-5.812, 7.908, 5.649], [-1.938, 3.693, 5.649], [-1.938, 7.908, 5.649], [-9.686, 3.693, 5.649], [-9.686, 7.908, 5.649], [-7.749, 1.622, 5.5], [-7.749, 5.837, 5.5], [-3.875, 1.622, 5.5], [-3.875, 5.837, 5.5], [-0.0, 1.622, 5.5], [-0.0, 5.837, 5.5], [-7.749, 8.373, 7.38], [-7.749, 4.158, 7.38], [-3.874, 8.373, 7.38], [-3.874, 4.158, 7.38], [0.0, 8.373, 7.38], [0.0, 4.158, 7.38], [-5.812, 1.634, 7.504], [-5.812, 5.849, 7.504], [-1.938, 1.634, 7.504], [-1.938, 5.849, 7.504], [-9.686, 1.634, 7.504], [-9.686, 5.849, 7.504], [-5.812, 1.966, 9.474], [-5.812, 6.181, 9.474], [-1.937, 1.966, 9.474], [-1.937, 6.181, 9.474], [-9.686, 1.966, 9.474], [-9.686, 6.181, 9.474], [-5.812, 3.73, 9.474], [-5.812, 7.945, 9.474], [-1.937, 3.73, 9.474], [-1.937, 7.945, 9.474], [-9.686, 3.73, 9.474], [-9.686, 7.945, 9.474], [-7.749, 1.606, 9.474], [-7.749, 5.821, 9.474], [-3.874, 1.606, 9.474], [-3.874, 5.821, 9.474], [0.0, 1.606, 9.474], [0.0, 5.821, 9.474], [-7.75, 0.046, 11.414], [-7.749, 4.252, 11.408], [-3.875, 0.046, 11.416], [-3.876, 4.253, 11.409], [0.001, 0.046, 11.412], [-0.0, 4.252, 11.409], [-5.812, 1.627, 11.382], [-5.813, 5.825, 11.377], [-1.937, 1.628, 11.384], [-1.934, 5.827, 11.378], [-9.687, 1.628, 11.385], [-9.688, 5.827, 11.38], [-5.812, 1.998, 13.399], [-5.813, 6.238, 13.378], [-1.937, 2.002, 13.399], [-1.933, 6.231, 13.382], [-9.687, 2.004, 13.402], [-9.688, 6.224, 13.386], [-5.807, 3.768, 13.386], [-5.817, 8.003, 13.337], [-1.938, 3.77, 13.385], [-1.92, 7.996, 13.346], [-9.682, 3.77, 13.385], [-9.69, 7.99, 13.354], [-7.751, 1.608, 13.357], [-7.75, 5.832, 13.337], [-3.872, 1.604, 13.358], [-3.872, 5.838, 13.334], [-11.621, 1.61, 13.355], [-11.621, 5.826, 13.344], [-7.753, 0.222, 15.331], [-7.74, 4.468, 15.309], [-3.876, 0.245, 15.359], [-3.884, 4.48, 15.297], [-0.006, 0.206, 15.314], [-0.009, 4.465, 15.332], [-5.812, 1.595, 15.242], [-5.811, 5.86, 15.219], [-1.933, 1.597, 15.249], [-1.935, 5.853, 15.231], [-9.688, 1.598, 15.256], [-9.683, 5.845, 15.242], [-18.651, 12.66, 18.267], [-15.744, 12.658, 18.275], [-12.839, 12.658, 18.265], [-21.556, 12.665, 18.265], [-18.645, 9.856, 18.228], [-15.747, 9.857, 18.257], [-12.847, 9.851, 18.203], [-21.555, 9.86, 18.18], [-18.647, 15.465, 18.221], [-15.739, 15.466, 18.233], [-12.839, 15.46, 18.2], [-21.556, 15.467, 18.188], [-20.108, 14.07, 20.369], [-17.202, 14.067, 20.366], [-14.291, 14.067, 20.369], [-11.388, 14.07, 20.369], [-20.114, 11.242, 20.367], [-17.206, 11.249, 20.377], [-14.287, 11.245, 20.375], [-11.386, 11.238, 20.362], [-20.119, 8.442, 20.333], [-17.206, 8.44, 20.365], [-14.282, 8.439, 20.355], [-11.384, 8.442, 20.319], [-18.658, 12.66, 22.51], [-15.752, 12.66, 22.51], [-12.846, 12.66, 22.51], [-21.564, 12.66, 22.51], [-18.658, 9.85, 22.51], [-15.752, 9.85, 22.51], [-12.846, 9.85, 22.51], [-21.564, 9.85, 22.51], [-18.658, 15.47, 22.51], [-15.752, 15.47, 22.51], [-12.846, 15.47, 22.51], [-21.564, 15.47, 22.51], [-20.111, 14.065, 24.56], [-17.205, 14.065, 24.56], [-14.3, 14.065, 24.56], [-11.394, 14.065, 24.56], [-20.111, 11.255, 24.56], [-17.205, 11.255, 24.56], [-14.3, 11.255, 24.56], [-11.394, 11.255, 24.56], [-20.111, 8.445, 24.56], [-17.205, 8.445, 24.56], [-14.3, 8.445, 24.56], [-11.394, 8.445, 24.56]]}, "structure_relaxed_by_DFT": {"cell_angstrom": [[0.0, 8.43, 0.0], [-11.623, 0.0, 0.0], [0.0, 0.0, 30.06]], "elements": ["Ti", "Ti", "Ti", "Ti", "Ti", "Ti", "O", "O", "O", "O", "O", "O", "O", "O", "O", "O", "O", "O", "Pb", "Pb", "Pb", "Pb", "Pb", "Pb", "O", "O", "O", "O", "O", "O", "Ti", "Ti", "Ti", "Ti", "Ti", "Ti", "O", "O", "O", "O", "O", "O", "O", "O", "O", "O", "O", "O", "Pb", "Pb", "Pb", "Pb", "Pb", "Pb", "O", "O", "O", "O", "O", "O", "Ti", "Ti", "Ti", "Ti", "Ti", "Ti", "O", "O", "O", "O", "O", "O", "O", "O", "O", "O", "O", "O", "Pb", "Pb", "Pb", "Pb", "Pb", "Pb", "O", "O", "O", "O", "O", "O", "Au", "Au", "Au", "Au", "Au", "Au", "Au", "Au", "Au", "Au", "Au", "Au", "Au", "Au", "Au", "Au", "Au", "Au", "Au", "Au", "Au", "Au", "Au", "Au", "Au", "Au", "Au", "Au", "Au", "Au", "Au", "Au", "Au", "Au", "Au", "Au", "Au", "Au", "Au", "Au", "Au", "Au", "Au", "Au", "Au", "Au", "Au", "Au"], "positions_angstrom": [[-5.812, 1.942, 5.698], [-5.812, 6.157, 5.698], [-1.937, 1.942, 5.698], [-1.937, 6.157, 5.698], [-9.686, 1.942, 5.698], [-9.686, 6.157, 5.698], [-5.812, 3.693, 5.649], [-5.812, 7.908, 5.649], [-1.938, 3.693, 5.649], [-1.938, 7.908, 5.649], [-9.686, 3.693, 5.649], [-9.686, 7.908, 5.649], [-7.749, 1.622, 5.5], [-7.749, 5.837, 5.5], [-3.875, 1.622, 5.5], [-3.875, 5.837, 5.5], [-0.0, 1.622, 5.5], [-0.0, 5.837, 5.5], [-7.749, 8.373, 7.38], [-7.749, 4.158, 7.38], [-3.874, 8.373, 7.38], [-3.874, 4.158, 7.38], [0.0, 8.373, 7.38], [0.0, 4.158, 7.38], [-5.812, 1.634, 7.504], [-5.812, 5.849, 7.504], [-1.938, 1.634, 7.504], [-1.938, 5.849, 7.504], [-9.686, 1.634, 7.504], [-9.686, 5.849, 7.504], [-5.812, 1.966, 9.474], [-5.812, 6.181, 9.474], [-1.937, 1.966, 9.474], [-1.937, 6.181, 9.474], [-9.686, 1.966, 9.474], [-9.686, 6.181, 9.474], [-5.812, 3.73, 9.474], [-5.812, 7.945, 9.474], [-1.937, 3.73, 9.474], [-1.937, 7.945, 9.474], [-9.686, 3.73, 9.474], [-9.686, 7.945, 9.474], [-7.749, 1.606, 9.474], [-7.749, 5.821, 9.474], [-3.874, 1.606, 9.474], [-3.874, 5.821, 9.474], [0.0, 1.606, 9.474], [0.0, 5.821, 9.474], [-7.748, 0.037, 11.357], [-7.747, 4.235, 11.349], [-3.874, 0.038, 11.36], [-3.875, 4.235, 11.349], [-0.001, 0.038, 11.353], [-0.001, 4.235, 11.348], [-5.813, 1.618, 11.387], [-5.814, 5.806, 11.375], [-1.933, 1.622, 11.392], [-1.934, 5.807, 11.378], [-9.688, 1.627, 11.399], [-9.688, 5.808, 11.383], [-5.812, 1.968, 13.382], [-5.814, 6.207, 13.348], [-1.933, 1.963, 13.39], [-1.933, 6.203, 13.351], [-9.688, 1.956, 13.397], [-9.688, 6.2, 13.356], [-5.814, 3.748, 13.391], [-5.822, 7.982, 13.331], [-1.934, 3.74, 13.404], [-1.921, 7.977, 13.338], [-9.688, 3.731, 13.42], [-9.694, 7.974, 13.347], [-7.757, 1.599, 13.345], [-7.756, 5.821, 13.308], [-3.87, 1.599, 13.341], [-3.871, 5.826, 13.303], [-11.619, 1.6, 13.346], [-11.62, 5.819, 13.312], [-7.725, 0.11, 15.21], [-7.742, 4.401, 15.194], [-3.881, 0.149, 15.235], [-3.878, 4.423, 15.191], [-0.012, 0.069, 15.188], [-0.004, 4.38, 15.199], [-5.814, 1.544, 15.224], [-5.814, 5.834, 15.187], [-1.929, 1.53, 15.254], [-1.933, 5.832, 15.205], [-9.691, 1.514, 15.286], [-9.689, 5.827, 15.225], [-18.661, 12.66, 18.021], [-15.748, 12.657, 18.039], [-12.838, 12.664, 17.997], [-21.565, 12.668, 17.986], [-18.627, 9.862, 17.957], [-15.758, 9.86, 18.012], [-12.879, 9.871, 17.854], [-21.539, 9.88, 17.775], [-18.649, 15.469, 17.925], [-15.754, 15.474, 17.952], [-12.856, 15.459, 17.874], [-21.557, 15.452, 17.842], [-20.121, 14.086, 20.032], [-17.208, 14.081, 20.038], [-14.284, 14.083, 20.035], [-11.387, 14.089, 20.03], [-20.136, 11.236, 20.021], [-17.213, 11.254, 20.064], [-14.27, 11.247, 20.047], [-11.38, 11.224, 19.997], [-20.151, 8.451, 19.962], [-17.218, 8.44, 20.043], [-14.256, 8.445, 20.012], [-11.374, 8.457, 19.909], [-18.656, 12.661, 22.113], [-15.75, 12.661, 22.113], [-12.845, 12.661, 22.113], [-21.562, 12.661, 22.113], [-18.656, 9.851, 22.113], [-15.75, 9.851, 22.113], [-12.845, 9.851, 22.113], [-21.562, 9.851, 22.113], [-18.656, 15.471, 22.113], [-15.75, 15.471, 22.113], [-12.845, 15.471, 22.113], [-21.562, 15.471, 22.113], [-20.109, 14.066, 24.163], [-17.203, 14.066, 24.163], [-14.298, 14.066, 24.163], [-11.392, 14.066, 24.163], [-20.109, 11.256, 24.163], [-17.203, 11.256, 24.163], [-14.298, 11.256, 24.163], [-11.392, 11.256, 24.163], [-20.109, 8.446, 24.163], [-17.203, 8.446, 24.163], [-14.298, 8.446, 24.163], [-11.392, 8.446, 24.163]]}, "run_times": ["search of a film's placings with PET-MAD (138 atoms): 70 s on 16 vCPUs (Intel Xeon).", "r²SCAN+rVV10 relaxation of a slab, 5 runs (48 to 138 atoms): 60 to 696 s each on 16 vCPUs (AMD EPYC, Intel Xeon).", "r²SCAN+rVV10 levels of a slab (138 atoms): 163 s on 16 vCPUs (Intel Xeon)."]}